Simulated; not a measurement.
{"formula": "Zr2TiGa2", "space_group": "P4/mbm", "property": "electric field gradients and quadrupole couplings", "method": {"name": "r²SCAN", "program": "dft", "known_error": "In our tests on 74 crystals, none a known magnet or with a U, 83 quadrupole couplings lay typically 10% from the measured ones, but small ones can be far off, and in four salts with nearly degenerate d orbitals Fe's Mössbauer splittings were mostly 1.6 to 3 times too large."}, "notes": ["The gradients are for atoms at rest. Vzz is the tensor's principal value of largest size. A coupling is the size of eQVzz/h, for the isotope's tabulated quadrupole moment Q (Stone, IAEA, INDC(NDS)-0833, 2021).", "The gradients are those of the magnetic state, whose order, uneven filling of the orbitals or slight distortion can give a site a gradient or an asymmetry that the structure's symmetry forbids. Where it makes a site's atoms differ, the largest is given. An NQR line leaves out the hyperfine field of that order, which would split it.", "The remaining notes are on the crystal's structure and ground state.", "r²SCAN can give a metal moments that are too large, or that the real one lacks, and can choose the wrong order."], "caution": "Some of these results are doubtful; see the notes after them.", "structure": {"cell": {"a": 7.088, "c": 3.784}, "sites": [["Zr", "4g", 0.1769, 0.6769, 0], ["Ti", "2b", 0, 0, 0.5], ["Ga", "4h", 0.3755, 0.8755, 0.5]], "relaxed_in": "r²SCAN", "starting_structure": "a calculated one from the Alexandria database"}, "values": {"sites": {"Zr": {"Vzz_1e21_V_per_m2": 2.95, "asymmetry": 0.72, "isotope": "91Zr", "quadrupole_coupling_size_MHz": 12.5, "highest_NQR_line_MHz": 3.48}, "Ti": {"Vzz_1e21_V_per_m2": 2.14, "asymmetry": 0.0, "isotope": "49Ti", "quadrupole_coupling_size_MHz": 12.8, "highest_NQR_line_MHz": 2.73}, "Ga": {"Vzz_1e21_V_per_m2": -2.58, "asymmetry": 0.05, "Vzz_axis": "at right angles to c", "isotope": "69Ga", "quadrupole_coupling_size_MHz": 10.7, "highest_NQR_line_MHz": 5.33}}}, "ground_state": {"method": "r²SCAN", "program": "dft", "energy_above_hull_meV_per_atom": 4, "magnetic_order": "antiferromagnetic"}, "notes_on_the_results": {"notes": ["Among the atoms of Ga, Vzz lies along 2 different directions.", "By Löwdin's projections, Ga's p orbital along the axis of Vzz holds 0.98 electrons, and the two across it 0.85 each on average. These counts move charge from anions to cations, so they compare only between sites with like neighbours, and to about 0.03 electron. In our tests an imbalance of under 0.2 electron followed the gradient poorly.", "At Zr and Ti, a coarser mesh of k-points may change the gradient by up to a quarter, or by 0.04 × 10²¹ V/m² where it is small."]}, "run_times": {"this_property": ["r²SCAN single point with electric field gradients, 2 runs (20 atoms, spin-polarised): 30 s (250 k-points) and 50 s (490 k-points) on 16 vCPUs (AMD EPYC).", "r²SCAN single point (20 atoms, 250 k-points, spin-polarised): 37 s on 16 vCPUs (AMD EPYC).", "Together these used 31 vCPU-minutes."]}}